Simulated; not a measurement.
{"formula": "MgAgGa2", "space_group": "I4/mmm", "property": "plasma frequency and Fermi velocity", "method": {"name": "r²SCAN", "program": "The DFT code and BoltzTraP2 26.3.1", "known_error": "In our tests on 28 metals, its plasma frequencies missed the measured ones by 13% in the median and were mostly too high, most of all in the magnets Fe and FeSn, at 1.7 and 2.6 times the measured."}, "notes": ["BoltzTraP2 interpolated the bands from 2208 irreducible k-points. The sums over the Fermi surface are at 300 K, without spin–orbit coupling. The plasma frequency is Drude's, unscreened. All electrons are taken to have one mean free path λ, which isn't calculated. Correlations that make electrons heavier are left out."], "structure": {"cell": {"a": 4.118, "c": 16.629}, "sites": [["Mg", "4e", 0, 0, 0.1259], ["Ag", "4d", 0, 0.5, 0.25], ["Ga", "4c", 0, 0.5, 0], ["Ga", "4e", 0, 0, 0.368]], "relaxed_in": "r²SCAN", "starting_structure": "a calculated one from the Alexandria database"}, "values": {"plasma_frequency_eV": 7.53, "rms_fermi_velocity_1e5_m_per_s": 11.3, "resistivity_times_mean_free_path_1e-16_ohm_m2": 10.3, "lowest_plasma_frequency_eV": 6.44, "highest_plasma_frequency_eV": 8.01, "resistivity_times_mean_free_path_along_best_axis_1e-16_ohm_m2": 9.36, "resistivity_times_mean_free_path_along_worst_axis_1e-16_ohm_m2": 12.9}, "ground_state": {"method": "r²SCAN", "program": "dft", "energy_above_hull_meV_per_atom": 58, "magnetic_order": "none"}, "notes_on_the_results": {"notes": ["The plasma frequency is 8.01 eV in the ab plane and 6.44 along c, with a root mean square of 7.53. On their own k-mesh, these sums have 0.30 states per eV and atom at the Fermi level.", "The resistivity times λ is 9.36 × 10⁻¹⁶ Ω m² in the ab plane and 12.9 along c, with a harmonic mean of 10.3.", "The remaining notes are on the crystal's structure and ground state.", "The crystal's relaxation began in space group Fmmm with 8 atoms in the primitive cell, and ended within 0.03 Å of the higher symmetry of space group I4/mmm."]}, "run_times": {"this_property": ["r²SCAN single point with band energies, 2 runs (8 atoms, 400 k-points): 15 s (bands at 60 k-points) and 24 s (bands at 157 k-points) on 4 vCPUs (AMD EPYC).", "r²SCAN single point with band energies, 8 runs (8 atoms, 400 k-points): from 10 s (bands at 351 k-points) to 21 s (bands at 918 k-points) on 16 vCPUs (AMD EPYC), summing to 2.0 min.", "BoltzTraP2, band interpolation and Boltzmann transport, 5 runs (8 atoms, 6 bands): from 10 s (60 irreducible k-points) to 38 s (2,208 irreducible k-points) on 4 vCPUs (Intel Xeon), summing to 92 s.", "Together these used 41 vCPU-minutes."]}}